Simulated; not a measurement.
{"formula": "Lu3ScO6", "space_group": "R-3", "property": "Seebeck coefficient against doping and temperature", "of": {"carriers": "electrons"}, "method": {"name": "Boltzmann equation at a constant relaxation time, on r²SCAN's bands with spin–orbit coupling", "program": "The DFT code and BoltzTraP2 26.3.1", "known_error": "In our only tests with gaps over 1 eV in r²SCAN, on three oxides and TiCoSb, whose gaps reach 2.2 eV, it fell short of all 14 measured coefficients, typically by a third."}, "notes": ["BoltzTraP2 interpolated the bands from 54 k-points that symmetry leaves distinct, and misses further points near the edges by about 1 meV.", "Each mass is that of one parabolic band with as many electrons and the same conductivity or Seebeck coefficient. The Seebeck mass is null where no such band was found.", "The values without an axis are for grains of all orientations side by side.", "While one sign of carrier conducts, the coefficient depends on how the relaxation time changes with energy, and not on its length. The second set of values has scattering in proportion to the density of states, which in doped crystals missed measurements by more, nearly always falling short, and sometimes had the wrong sign.", "The highest power factor is sought among the dopings of 10¹⁷ to 10²¹ per cm³ that give the coefficient the carriers' own sign, and leave the Fermi level within 0.5 eV of the gap.", "Doping only moves the Fermi level in the static crystal's bands, which is crude at 10²¹ per cm³. Phonon drag and polarons are left out, and whether the crystal can be so doped or so heated isn't calculated.", "The remaining notes are on the crystal's structure and ground state.", "The gap in r²SCAN is typically 20 to 30% too narrow, by our tests."], "values": {"net_doping_per_cm3": [1e+18, 1e+19, 1e+20, 1e+21], "seebeck_coefficient_microvolt_per_K": {"300 K": [-401, -211, -68, 1], "600 K": [-492, -296, -122, -18], "900 K": [-547, -350, -166, -45]}, "seebeck_coefficient_with_scattering_by_density_of_states_microvolt_per_K": {"300 K": [-349, -165, -39, 62], "600 K": [-438, -244, -76, 60], "900 K": [-491, -294, -111, 35]}, "seebeck_coefficient_by_axis_microvolt_per_K": {"a": {"300 K": [-401, -210, -67, -1], "600 K": [-491, -296, -121, -20], "900 K": [-547, -350, -166, -47]}, "c": {"300 K": [-402, -212, -69, 4], "600 K": [-493, -298, -122, -14], "900 K": [-548, -351, -166, -42]}}, "conductivity_over_relaxation_time_1e18_per_ohm_m_s": {"300 K": [0.055, 0.55, 5.0, 19], "600 K": [0.052, 0.51, 4.7, 18], "900 K": [0.044, 0.43, 3.9, 15]}, "conductivity_over_relaxation_time_by_axis_1e18_per_ohm_m_s": {"a": {"300 K": [0.053, 0.52, 4.7, 18], "600 K": [0.049, 0.48, 4.4, 17], "900 K": [0.041, 0.41, 3.6, 14]}, "c": {"300 K": [0.061, 0.6, 5.6, 20], "600 K": [0.057, 0.57, 5.3, 19], "900 K": [0.049, 0.48, 4.3, 17]}}, "fermi_level_above_the_conduction_band_bottom_eV": {"300 K": [-0.06, 0.01, 0.15, 0.49], "600 K": [-0.17, -0.04, 0.13, 0.44], "900 K": [-0.31, -0.13, 0.08, 0.38]}, "conductivity_mass_in_electron_masses": {"300 K": [0.51, 0.51, 0.56, 1.5], "600 K": [0.55, 0.55, 0.6, 1.6], "900 K": [0.64, 0.65, 0.73, 1.9]}, "seebeck_mass_in_electron_masses": {"300 K": [0.49, 0.49, 0.5, null], "600 K": [0.49, 0.49, 0.49, 0.3], "900 K": [0.51, 0.51, 0.51, 0.5]}, "highest_power_factor_over_relaxation_time_1e10_W_per_m_K2_s": {"300 K": 2.8, "600 K": 7.1, "900 K": 11}, "doping_at_that_power_factor_per_cm3": {"300 K": 3e+19, "600 K": 7e+19, "900 K": 1e+20}, "seebeck_coefficient_at_that_power_factor_microvolt_per_K": {"300 K": -136, "600 K": -150, "900 K": -164}, "gap_of_these_bands_eV": 4.61}, "structure": {"cell": {"a": 9.266, "c": 10.786}, "sites": [["Lu", "18f", 0.0411, 0.2666, 0.2062], ["Sc", "3a", 0, 0, 0], ["Sc", "3b", 0, 0, 0.5], ["O", "18f", 0.0258, 0.2112, 0.4024], ["O", "18f", 0.0279, 0.1865, 0.8771]], "relaxed_in": "r²SCAN", "starting_structure": "a guess, made by putting other elements into another crystal's structure, and relaxing or resizing it with learned potentials"}, "ground_state": {"method": "r²SCAN", "program": "dft", "energy_above_hull_meV_per_atom": 0, "magnetic_order": "none"}, "notes_on_the_results": {"notes": ["The bands have a gap of 4.61 eV, against a gap of 4.77 eV without spin–orbit coupling.", "Within 0.3 eV of their bottom, the conduction bands have minima at Γ (one valley)."]}, "run_times": {"this_property": ["r²SCAN+SOC single point with band energies, 3 runs (20 atoms, 54 k-points): from 14 s (bands at 3 k-points) to 31 s (bands at 43 k-points) on 16 vCPUs (AMD EPYC), summing to 72 s.", "BoltzTraP2, band interpolation and Boltzmann transport (20 atoms, 36 bands, 54 irreducible k-points): 8 s on 4 vCPUs (Intel Xeon).", "BoltzTraP2, band interpolation and search for valleys (20 atoms, 36 bands, 54 irreducible k-points): 2 s on 4 vCPUs (Intel Xeon).", "Together these used 20 vCPU-minutes."]}}